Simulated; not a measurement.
{"formula": "NaH", "space_group": "Fm-3m", "property": "relaxed structure and ground state", "method": {"name": "optB88-vdW", "program": "VASP 6.6.1", "in_general": "The crystal is relaxed with density functional theory in VASP, a plane-wave PAW code, using optB88-vdW, a nonlocal van der Waals functional, with spin. DFT starts from a learned potential's guess (PET-MAD or PET-OMat) where that lies near the starting structure, and from the starting structure too where the guess goes far. A few collinear magnetic orders are tried wherever a moment survives, and the relaxation keeps the starting symmetry unless such an order lowers it. All this is at 0 K, for perfectly ordered crystals, without zero-point energy, spin–orbit coupling or a Hubbard U. VASP gives the energies, forces and stresses, and our own optimiser moves the atoms and the cell, with the stress corrected for the finite cutoff."}, "structure": {"cell": {"a": 4.791}, "sites": [["Na", "4a", 0, 0, 0], ["H", "4b", 0.5, 0.5, 0.5]], "relaxed_in": "optB88-vdW", "starting_structure": "a measured one from the Crystallography Open Database", "before_relaxation": {"space_group": "Fm-3m", "cell": {"a": 4.88}, "sites": [["Na", "4a", 0, 0, 0], ["H", "4b", 0.5, 0.5, 0.5]]}}, "values": {"volume_Å3_per_atom": 13.75, "density_g_per_cm3": 1.45, "formation_energy_eV_per_atom": -0.312, "band_gap_eV": 4.01, "least_direct_gap_eV": 4.84, "magnetic_order": "none"}, "measured": ["Measured at an unlisted temperature: a = 4.880 Å (Wyckoff, Crystal Structures, volume 1, 1963; COD 9008680). The relaxed volume is 5.4% smaller."], "notes_on_the_results": {"notes": ["Relaxed NaH: space group Fm-3m, 2 atoms in the primitive cell, 13.75 Å³ per atom, 1.45 g/cm³", "Neighbours: Na has 6 H at 2.40 Å [NaH₆ octahedron]. H has 6 Na at 2.40 Å. The shortest Na–Na distance is 3.39 Å.", "Formation energy: −0.312 eV per atom, from bcc Na (space group Im-3m) and H₂ molecules.", "Magnetism: no moments survive from a start with parallel spins.", "Band gap (optB88-vdW): 4.01 eV, indirect, from W to L. The least direct gap is 4.84 eV, at L."]}, "run_times": {"this_calculation": ["VASP, optB88-vdW single point, 2 runs (2 atoms): 8 s (9×9×9 k-mesh) and 11 s (6×6×6 k-mesh, spin-polarised, light settings) on 16 vCPUs (Intel Xeon).", "The learned potential PET-OMat, finite-difference Hessian to precondition DFT's relaxation (2 atoms): 9 s on 4 vCPUs (AMD EPYC).", "VASP, optB88-vdW relaxation (2 atoms, 6×6×6 k-mesh, 3 steps): 13 s on 16 vCPUs (Intel Xeon).", "VASP, optB88-vdW single point with band energies (2 atoms, 7×7×7 k-mesh, bands at 80 k-points): 13 s on 16 vCPUs (Intel Xeon).", "Together these used 13 vCPU-minutes."]}}